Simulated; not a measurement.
{"molecule": "B(vinyl)2", "what": "The cross section and rate for the ionisation of divinylboron by electrons, with its polarisability, in the gas", "formula": "C4H6B", "ligands": {"vinyl": "vinyl"}, "about": "Each species is calculated as one molecule in vacuum, in its lowest form found. Molecules are chosen to fill series, and some have never been made.", "series": ["The ions of M(vinyl)2, in the gas", "The ions of BX2, in the gas", "The ions of B(vinyl)ₙ, in the gas"], "method": {"structure": "The lowest form found of the neutral, a doublet, from starts that the learned potential OrbMol-v2 proposed. It was relaxed in ωB97X-D3(BJ), in PySCF.", "cross_section": "The binary-encounter-Bethe (BEB) model of Kim and Rudd (Phys. Rev. A 50, 3954), a formula with no fitted constant, on the binding and kinetic energies of Hartree–Fock orbitals from PySCF 2.15.1. Those are in def2-TZVP. The level with the largest share (98%) of the orbital that ωB97X-D3(BJ)'s ion lacks is moved to ωB97M-V's vertical ionisation energy, as is any that lies above that, and the others keep Hartree–Fock's energies, which are often too deep. The rates depend strongly on those levels, so they're rougher than the peak. It's the total over all the ions that a collision gives, but leaves out excitation followed by autoionisation. Orbitals of like energies are listed together.", "on_G₀W₀'s_levels": "The same sum, on ωB97X-D3(BJ)'s orbitals in that basis, with their binding energies from PySCF's G₀W₀ (density-fitted, by analytic continuation), and with no level moved. Each estimates a band of the photoelectron spectrum, without spin–orbit coupling, though beyond about 20 eV a real band often breaks up into satellites. Levels that DFT puts deeper than 40 eV only keep DFT's energies, and are marked so. A level's make-up is Löwdin's, in the free atoms' orbitals. Each spin has levels of its own, which only roughly stand for the ion's multiplets.", "dipole_and_polarisability": "ωB97M-V without its VV10 term, in PySCF, with all electrons in x2c-TZVPPall and diffuse functions. The polarisability is the electronic part alone, from the dipole in small static fields."}, "checks_against_measurements": ["On 13 measured peak cross sections of main-group molecules (etchants, CO2 and halides of Si, Ga, Ge and Sn), BEB on Hartree–Fock's levels is off by a mean of 1.54 Å² (20.6%), and it misses the limits that were set beforehand (20% in values, 50% in their differences, and 85% of those with the right sign). Its mean signed error is -9.8%, and its largest is 3.71 Å². Its differences between related molecules are 38% off, and 10 of the 11 that are clearly not zero have the right sign. On those 13, BEB on G₀W₀'s levels is off by 22.7%, and misses the limits too. On 7 more (alcohols, oxides of nitrogen and C2H2), which are too few to judge, the two are off by 12.5% and 20.6%, or 16.1% and 19.5% with a rough value for SiMe4.", "The rates, and the cross sections away from the peak, aren't checked.", "On 240 measured photoelectron bands up to 20 eV, of 50 small closed-shell molecules with no metal (matched in order), G₀W₀ is off by a mean of 0.24 eV (1.6%) and at most 1.0 eV, which passes the limit of 3% that was set beforehand. On 58 measured first bands of closed shells, many with heavy atoms, G₀W₀ is off by a mean of 0.15 eV (1.3%) and at most 0.5 eV, which passes the limit of 3% that was set beforehand. Radicals' aren't checked.", "On 16 measured polarisabilities (of hydrides, halides, three metallocenes and OsO4), ωB97M-V is off by a mean of 0.31 Å³ (3.6%), which passes the limit of 6% that was set beforehand, as do its trends. It had no case like this one, so this counts as unchecked."], "doubts": ["Some of these results are doubtful; see the notes after them."], "vertical_ionisation_energy_eV": {"ωB97M-V": 6.26, "PBE0-D3(BJ)": 6.49, "r²SCAN-D4": 6.6, "B2GP-PLYP-D3(BJ)": 6.2, "CCSD(T)": 6.31}, "Hartree–Fock_orbitals_[binding_eV,kinetic_eV,electrons]": [[7.1, 26.2, 1, "moved to the ionisation energy"], [10.1, 27.8, 1], [11.1, 28.0, 1], [11.5, 24.9, 1], [12.2, 24.1, 1], [13.3, 32.2, 2], [14.0, 30.5, 2], [16.0, 35.0, 3], [16.3, 34.3, 1], [17.3, 26.3, 2], [17.8, 28.6, 2], [21.7, 35.1, 3], [22.7, 35.9, 1], [28.1, 40.1, 4], [206.9, 296.6, 2], [305.4, 435.8, 8]], "BEB_cross_section_Å²": {"8 eV": 0.403, "10 eV": 0.821, "12 eV": 1.36, "15 eV": 2.55, "20 eV": 4.89, "30 eV": 8.44, "50 eV": 11.3, "70 eV": 11.8, "100 eV": 11.3, "200 eV": 8.8, "500 eV": 5.09, "1000 eV": 3.07}, "its_peak": {"eV": 70, "Å²": 11.8}, "BEB_rate_coefficient_for_Maxwellian_electrons_m³_per_s": {"kT = 2 eV": {"value": 1e-15, "with_the_methods'_highest_and_lowest_ionisation_energies": [8.4e-16, 1.1e-15]}, "kT = 3 eV": {"value": 4.8e-15, "with_the_methods'_highest_and_lowest_ionisation_energies": [4.2e-15, 4.9e-15]}, "kT = 5 eV": {"value": 2.1e-14, "with_the_methods'_highest_and_lowest_ionisation_energies": [2e-14, 2.2e-14]}, "kT = 10 eV": {"value": 9.1e-14, "with_the_methods'_highest_and_lowest_ionisation_energies": [8.8e-14, 9.2e-14]}}, "on_G₀W₀'s_levels": {"G₀W₀_levels_[binding_eV,kinetic_eV,electrons,make-up]": [[6.5, 28.3, 1, "59% C 2p, 38% B 2p"], [9.8, 28.2, 1, "98% C 2p"], [10.3, 28.5, 1, "98% C 2p"], [10.9, 25.1, 1, "81% C 2p"], [11.4, 24.7, 1, "74% C 2p, 20% B 2p"], [12.5, 32.9, 2, "54% C 2p, 35% H 1s"], [13.1, 31.1, 2, "52% C 2p, 41% H 1s"], [14.7, 35.4, 3, "72% C 2p"], [14.9, 35.4, 1, "72% C 2p, 20% H 1s"], [16.0, 26.9, 2, "66% C 2p, 24% H 1s"], [16.4, 29.0, 2, "66% C 2p, 20% H 1s"], [19.5, 36.1, 3, "33% C 2s, 29% C 2p"], [20.0, 36.9, 1, "32% C 2s, 31% C 2p"], [24.2, 40.7, 4, "64% C 2s"], [186.9, 296.0, 2, "99% B 1s", "DFT's"], [279.6, 435.4, 8, "99% C 1s", "DFT's"]], "BEB_cross_section_Å²": {"8 eV": 0.318, "10 eV": 0.719, "12 eV": 1.39, "15 eV": 2.83, "20 eV": 5.63, "30 eV": 9.65, "50 eV": 12.6, "70 eV": 13.1, "100 eV": 12.5, "200 eV": 9.64, "500 eV": 5.55, "1000 eV": 3.34}, "its_peak": {"eV": 68, "Å²": 13.1}, "BEB_rate_coefficient_for_Maxwellian_electrons_m³_per_s": {"kT = 2 eV": 9.7e-16, "kT = 3 eV": 4.9e-15, "kT = 5 eV": 2.3e-14, "kT = 10 eV": 1e-13}, "agreement": "Its first level, at 6.45 eV, is 3% above ωB97M-V's vertical ionisation energy. Its peak is 11% above that on Hartree–Fock's levels, and its rate at kT = 3 eV is 3% above theirs."}, "in_ωB97M-V": {"dipole_moment_D": 0.01, "mean_polarisability_Å³": 13.4}, "atoms_in_ωB97X-D3(BJ)_Å": "B 0.000 0.000 0.000; C 1.251 -1.669 -1.476; C 0.920 -0.416 -1.062; H 1.955 -1.825 -2.284; H 0.826 -2.555 -1.017; H 1.396 0.422 -1.578; C -1.226 1.668 1.498; C -0.919 0.416 1.063; H -0.776 2.553 1.060; H -1.935 1.824 2.301; H -1.417 -0.421 1.560", "notes_on_the_results": {"doubts": ["In the reference determinant of B2GP-PLYP-D3(BJ), B(vinyl)2 is a mixture of spins (⟨S²⟩ is 0.92, against 0.75 for a pure doublet), which makes B2GP-PLYP-D3(BJ) less sure."]}, "run_times": ["ωB97X-D3(BJ) relaxations of a neutral species, with its vibrations, and its single points in four functionals and with spin–orbit coupling, and its ions at that structure, its Hartree–Fock orbitals and its dipole in small fields, in PySCF (11 atoms): 741 s on 4 vCPUs (AMD EPYC).", "ωB97X-D3(BJ) single points of a neutral and its cation, with the neutral's Hartree–Fock orbitals and G0W0 levels, in PySCF (11 atoms): 35 s on 4 vCPUs (AMD EPYC)."]}